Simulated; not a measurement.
{"formula": "Ag2MgMn2O6", "space_group": "R-3", "property": "band gap", "method": {"name": "HSE06, without phonons or spin–orbit coupling", "program": "dft", "known_error": "In our tests on 44 magnetic insulators of 3d metals, HSE06 missed the measured gap, mostly an edge of absorption, by 0.7 eV on average, and was usually too wide."}, "notes": ["The least direct gap is taken within one spin.", "HSE06's band edges were sought on its k-mesh, at points where the ground state's bands lie at or near their edges, and where its own levels pointed to a narrower gap. So a place that symmetry doesn't fix is usually taken from those bands, and is only rough.", "Excitations within a partly filled d shell can absorb light far below this gap.", "Coordinates of k are in the reciprocal axes of the conventional cell.", "The remaining notes are on the crystal's structure and ground state.", "r²SCAN+U can choose the wrong magnetic order, or give one to a crystal that really has none."], "caution": "The crystal's structure or ground state is in some doubt; see the notes after the results.", "values": {"band_gap_eV": 2.57, "gap_type": "indirect", "valence_top_at": "near k = (0.57, −0.11, 0.14)", "conduction_bottom_at": "near k = (0.24, 0.34, 0.89)", "least_direct_gap_eV": 2.65, "least_direct_gap_at": "near k = (0.3, 0.3, 0.75)", "sizes_of_the_largest_moments_within_atomic_spheres_μB": {"Mn": 2.69}}, "structure": {"cell": {"a": 5.018, "c": 17.422}, "sites": [["Ag", "6c", 0, 0, 0.1646], ["Mg", "3a", 0, 0, 0], ["Mn", "6c", 0, 0, 0.3368], ["O", "18f", 0.0059, 0.3561, 0.9416]], "relaxed_in": "r²SCAN+U (U = 1.7 eV on Mn)", "starting_structure": "a calculated one from the Materials Project"}, "ground_state": {"method": "r²SCAN+U", "program": "dft", "energy_above_hull_meV_per_atom": 42, "band_gap_eV": 1.56, "magnetic_order": "ferromagnetic", "kind_of_order_is_decided_in_this_method": false}, "notes_on_the_results": {"notes": ["Both edges belong to the majority spin.", "The remaining notes are on the crystal's structure and ground state.", "Learned potentials relaxed some other structures of this formula and put them higher, and DFT didn't calculate them, so one may still be lower.", "The magnetic order is undecided, since the lowest states are too close to rank with confidence.", "The gap depends on the order: in r²SCAN+U and on the same k-points, another state, with opposed spins and no net moment, has a gap that is 0.15 eV wider."]}, "run_times": {"this_property": ["HSE06 single point with band energies (11 atoms, 4×4×4 k-mesh, bands at 3 k-points, spin-polarised): 55 s on 16 vCPUs (Intel Xeon)."]}}